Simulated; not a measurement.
{"formula": "SrNi3B", "space_group": "Imma", "property": "relaxed structure and formation energy", "method": {"name": "r²SCAN", "program": "our DFT code", "known_error": "On alloys and other crystals with few anions or none in our tests, it missed measured formation enthalpies by 0.05 eV per atom and volumes by 1.5% on average. Its competing phases and elements may have used any of our builds. Put on one zero, their energies agreed within 0.13 meV per atom in nine of ten, but about one magnetic run in fifty ended in another state."}, "notes": ["A learned potential took the relaxation's first steps, and DFT finished it. No distortion of lower symmetry was looked for, except any that an order of spins or orbitals brings, so the crystal may be unstable against one.", "The hull is built from a list of measured and predicted phases of these elements, in the same method. Most of those were relaxed by a learned potential and then loosely by DFT, which in a few left the potential's cell as it was.", "In our tests the cohesive energies of 22 transition metals missed by 0.4 eV per atom on average, and a compound carries its elements' errors in proportion.", "The states at the Fermi level are averaged over about 0.1 eV.", "A label such as Ni1 counts that element's sites, in the structure's order.", "Our list of phases has no other structure of this formula, so none was compared."], "values": {"formation_energy_eV_per_atom": -0.21, "energy_above_hull_meV_per_atom": 28, "cohesive_energy_eV_per_atom": 4.6, "band_gap_eV": 0.0, "states_at_fermi_level_per_eV_per_atom": 0.39, "unenhanced_sommerfeld_coefficient_mJ_per_K2_per_mol_of_atoms": 0.91, "density_g_per_cm3": 6.22, "volume_Å3_per_atom": 14.65, "magnetic_order": "none", "dimensions_of_bonding": 3, "is_polar": false, "nearest_neighbours_Å": {"Ni–B": 2.0, "Sr–B": 2.98}, "neighbours": {"Sr": "2 B at 2.98 Å, 12 Ni (4 at 3.09, 4 at 3.13 and 4 at 3.17 Å) and 2 Sr at 3.71 Å [1 more B at 3.54 Å]", "Ni1": "2 B at 2.12 Å (180° apart), 4 Ni at 2.42 Å and 4 Sr at 3.17 Å", "Ni2": "2 B at 2.00 Å (104° apart), 5 Ni (2 at 2.42, 1 at 2.47 and 2 at 2.50 Å) and 4 Sr (2 at 3.09 and 2 at 3.13 Å)", "B": "6 Ni (4 at 2.00 and 2 at 2.12 Å) and 2 Sr at 2.98 Å [BNi₆Sr₂ square antiprism]"}, "lowest_mixture_of_other_formulas": [{"formula": "SrNi12B6", "space_group": "R-3m", "share_of_atoms": 0.633, "formation_energy_eV_per_atom": -0.351, "structure_is_from": "the Materials Project"}, {"formula": "Sr2Ni3", "space_group": "P-3m1", "share_of_atoms": 0.333, "formation_energy_eV_per_atom": -0.048, "structure_is_from": "OQMD"}, {"formula": "Sr", "share_of_atoms": 0.033}], "energy_above_that_mixture_meV_per_atom": 28}, "structure": {"cell": {"a": 4.99, "b": 7.412, "c": 7.919}, "sites": [["Sr", "4e", 0, 0.25, 0.423], ["Ni", "4a", 0, 0, 0], ["Ni", "8g", 0.25, 0.5831, 0.25], ["B", "4e", 0, 0.25, 0.8702]], "relaxed_in": "r²SCAN", "before_relaxation": {"source": "a calculated one, made by putting other elements into a structure from the Materials Project or the Crystallography Open Database and relaxing it with the learned potential PET-OMat", "space_group": "Imma", "cell": {"a": 5.01, "b": 7.319, "c": 8.133}, "sites": [["Sr", "4e", 0, 0.25, 0.4297], ["Ni", "4a", 0, 0, 0], ["Ni", "8g", 0.25, 0.5795, 0.25], ["B", "4e", 0, 0.25, 0.868]]}}, "repeats": [{"of": "relaxation and ground state", "report": ["VASP relaxed SrNi₃B again in r²SCAN, from our DFT code's structure but with its own starting spins, with VASP's own PAW files and energies of the elements. Our DFT code's values are in brackets.", "It has space group Imma, with a = 4.988 Å (4.990 Å), b = 7.420 Å (7.412 Å), c = 7.910 Å (7.919 Å), and no atom shifted by more than 0.003 Å within the cell.", "Formation energy: −0.212 eV per atom (−0.210).", "Volume: 14.64 Å³ per atom (14.65).", "Gap: 0.00 eV (0.00)."], "run_times": {"this_calculation": ["The learned potential PET-OMat, finite-difference Hessian to precondition DFT's relaxation, 2 runs (10 atoms): 8 to 10 s each on 4 vCPUs (Intel Xeon)."]}}], "notes_on_the_results": {"notes": ["The formation energy is relative to fcc Sr (ferromagnetic in r²SCAN, unlike the real metal; the moments lower that metal by about 8 meV per Sr atom), ferromagnetic fcc Ni and α-rhombohedral B.", "No lower state came from starting with parallel spins."]}, "run_times": {"relaxation_and_ground_state": ["The learned potential PET-OMat, first guess at the structure, which DFT may not use (10 atoms): 10 s on 4 vCPUs (Intel Xeon).", "Our DFT code, r²SCAN single point, 5 runs (10 atoms): from 9 s (256 k-points, light settings) to 32 s (256 k-points, spin-polarised, light settings) on 4 vCPUs (Intel Xeon), summing to 1.7 min.", "Our DFT code, r²SCAN relaxation (10 atoms, 288 k-points, 7 steps): 32 s on 4 vCPUs (Intel Xeon 6975P-C).", "Our DFT code, r²SCAN single point with band energies (10 atoms, 320 k-points, bands at 231 k-points): 19 s on 4 vCPUs (AMD EPYC 9R45).", "Together these used 11 vCPU-minutes."]}}